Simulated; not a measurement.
{"formula": "BaBi6O4(PO4)4", "space_group": "P-1", "property": "effective masses", "method": {"name": "r²SCAN without spin–orbit coupling or phonons, as the bare bands' conductivity masses, averaged over each edge's carriers at 300 K", "program": "The DFT code and BoltzTraP2 26.3.1"}, "notes": ["A carrier's mass is the harmonic mean over directions.", "The distance to the next band is the least at one k-point, among the states within 0.1 eV of the edge.", "Spin–orbit coupling on its heavy atoms can change the masses markedly.", "Coordinates of k are in the reciprocal axes of the conventional cell.", "The remaining notes are on the crystal's structure and ground state.", "With spin–orbit coupling a gap in r²SCAN is usually too narrow, so it needn't be nearer the real one than the gap without."], "caution": "Some of these results are doubtful; see the notes after them.", "structure": {"cell": {"a": 7.075, "b": 7.676, "c": 9.205, "alpha": 107.59, "beta": 92.55, "gamma": 111.82}, "sites": [["Ba", "1a", 0, 0, 0], ["Bi", "2i", 0.2011, 0.6923, 0.6705], ["Bi", "2i", 0.3268, 0.1181, 0.5082], ["Bi", "2i", 0.4378, 0.7902, 0.0833], ["P", "2i", 0.0441, 0.2714, 0.7541], ["P", "2i", 0.3533, 0.408, 0.2632], ["O", "2i", 0.041, 0.7796, 0.4182], ["O", "2i", 0.1332, 0.8209, 0.1644], ["O", "2i", 0.1386, 0.2836, 0.2879], ["O", "2i", 0.1507, 0.5006, 0.8328], ["O", "2i", 0.1985, 0.1718, 0.7582], ["O", "2i", 0.3304, 0.902, 0.8994], ["O", "2i", 0.3634, 0.3384, 0.0897], ["O", "2i", 0.3925, 0.6314, 0.3204], ["O", "2i", 0.4411, 0.9676, 0.6326], ["O", "2i", 0.4828, 0.6243, 0.6434]], "relaxed_in": "r²SCAN", "starting_structure": "a measured one from the Crystallography Open Database"}, "values": {"electron_mass_mₑ": 1.4, "electron_masses_by_direction_mₑ": {"at 18° from the normal to the ab plane": 0.65, "at 20° from [110]": 2.5, "at 20° from [1−10]": 6.3}, "electron_density_of_states_mass_mₑ": 2.1, "effective_density_of_conduction_states_at_300_K_per_cm3": 7.5e+19, "conduction_bottom_at": "Γ", "distance_to_the_next_conduction_band_eV": 0.45, "hole_mass_mₑ": 4.7, "hole_masses_by_direction_mₑ": {"at 14° from the normal to the bc plane": 2.6, "at 7° from [011]": 6.3, "at 14° from [01−1]": 9.8}, "hole_density_of_states_mass_mₑ": 6.2, "effective_density_of_valence_states_at_300_K_per_cm3": 3.9e+20, "valence_top_at": "near k = (0.46, 0.17, −0.21)", "distance_to_the_next_valence_band_eV": 0.0}, "ground_state": {"method": "r²SCAN", "program": "dft", "energy_above_hull_meV_per_atom": 0, "magnetic_order": "none"}, "notes_on_the_results": {"notes": ["With spin–orbit coupling the conduction bottom is at a point near k = (−0.37, 0.21, 0.13), so the electrons' masses may differ from these.", "The remaining notes are on the crystal's structure and ground state.", "Without spin–orbit coupling, a wide gap in r²SCAN of an oxide of Bi is typically within about 10% of the measured edge of absorption."], "on_the_method": {"known_error": "We have no test on bands as narrow as its holes', whose masses depend strongly on the functional, and whose real carriers often hop as small polarons."}}, "run_times": {"this_property": ["r²SCAN single point with band energies, 5 runs (31 atoms, 24 k-points): from 24 s (bands at 61 k-points) to 53 s (bands at 289 k-points) on 16 vCPUs (AMD EPYC), summing to 3.3 min.", "BoltzTraP2, band interpolation and Boltzmann transport (31 atoms, 8 bands, 573 irreducible k-points): 7 s on 4 vCPUs (Intel Xeon).", "Together these used 53 vCPU-minutes."]}}